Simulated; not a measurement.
{"formula": "HgCdTe2", "space_group": "P-4m2", "property": "vacancy", "of": {"defect": "Te vacancy", "charge": 0}, "method": {"name": "r²SCAN+rVV10 supercell, relaxed in a fixed cell", "program": "dft", "known_error": "In 25 pure metals the vacancy's energy was 0.3 eV from the measured one on average and up to 1.1 eV off, and five vacancies other than O's in compounds with a gap were 0.2 to 1.1 eV too low; no alloy or metallic compound was checked, and of magnetic compounds only two oxides, whose O vacancies were 0.3 and 0.9 eV too high."}, "notes": ["It is in a supercell of 64 atoms that repeats every 13.1 Å.", "In the compound the chemical potential of Te is at most its element's, and wherever it is lower, the vacancy costs less by as much.", "Only the neutral defect was calculated, though in a crystal with a gap a charged one may cost less.", "The values leave out spin–orbit coupling.", "The remaining notes are on the crystal's structure and ground state.", "The ground state's two gaps alone don't show whether spin–orbit coupling has inverted the bands.", "With spin–orbit coupling a gap in r²SCAN+rVV10 is usually too narrow, unless the bands are inverted, so it needn't be nearer the real one than the gap without."], "caution": "Some of these results are doubtful; see the notes after them.", "values": {"formation_energy_with_its_atom_put_in_its_element_eV": 1.8, "element_as": "trigonal Te (space group P3_121)", "change_of_net_moment_muB": 0.0}, "structure": {"cell": {"a": 4.615, "c": 6.511}, "sites": [["Hg", "1a", 0, 0, 0], ["Cd", "1c", 0.5, 0.5, 0.5], ["Te", "2g", 0, 0.5, 0.2511]], "relaxed_in": "r²SCAN+rVV10", "starting_structure": "an ordered model of a disordered alloy, made by putting other elements into a structure from the Materials Project or the Crystallography Open Database and relaxing it with the learned potential PET-OMat"}, "ground_state": {"method": "r²SCAN+rVV10", "program": "dft", "energy_above_hull_meV_per_atom": 5, "magnetic_order": "none"}, "notes_on_the_results": {"notes": ["With no atom moved, it would take 2.62 eV in a run without spin, and perhaps far less with spin. In the unrelaxed cell, electrons or holes crowd the bands, for which our own rough estimate has taken 0.80 eV off. Without such corrections, relaxing gains 1.61 eV.", "Relaxing moves the nearest atoms: 2 Cd by 0.26 Å outwards on average; 2 Hg by between 2.02 Å inwards and 0.68 Å outwards. The distances that shorten by 0.4 Å or more, to under 3.6 Å, are 2 Cd–Hg from 4.61 to 3.12 Å.", "The crystal's gap in r²SCAN+rVV10 is 0.30 eV, and the vacancy leaves no level deep in it, and no free electrons or holes. Its filled levels lie in the valence band or near it, so any electrons that it frees lie that low, which doesn't rule out a deep donor.", "A learned potential (PET-OMat) gave DFT its first guess. It also pushed the atoms around this vacancy to look for other minima, and the lowest that it reached in that way led DFT to the form that counts. Such a search can miss a still lower one. Also relaxed: the same site from its first guess, 0.26 eV higher (its largest move is Hg's 1.01 Å and its shortest new contact is Hg–Hg at 2.76 Å).", "The remaining notes are on the crystal's structure and ground state.", "In r²SCAN+rVV10, a gap as narrow as this crystal's is often half the real one, or less."]}, "run_times": {"this_property": ["The learned potential PET-OMat, relaxations of a supercell with a vacancy (63 atoms, 1 defect position): 32 s on 16 vCPUs (Intel Xeon).", "r²SCAN+rVV10 relaxation in a fixed cell, 4 runs (9 k-points): from 2.3 min (63 atoms, 7 steps) to 4.7 min (63 atoms, 13 steps) on 16 vCPUs (AMD EPYC), summing to 13 min.", "r²SCAN+rVV10 single point, 8 runs (63 atoms): from 69 s (9 k-points) to 2.5 min (9 k-points, spin-polarised) on 16 vCPUs (AMD EPYC), summing to 15 min.", "r²SCAN+rVV10 single point (4 atoms, 144 k-points): 14 s on 4 vCPUs (Intel Xeon Platinum 8124M).", "Together these used 7.8 vCPU-hours.", "Its runs, timed or not, include those on the perfect crystal, but not any shared ones behind its element's energy."]}}